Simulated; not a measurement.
{"material": "amorphous Sc₀.₈Ta₀.₂O₁.₇ on InAs", "family": "amorphous insulators on silicon, germanium and other cubic channels", "design": {"channel": "InAs", "host": "Sc", "guest": "Ta", "share": 0.2, "nitrogen": 0}, "what": "one periodic stack of amorphous Sc₀.₈Ta₀.₂O₁.₇ and InAs(001), with two interfaces", "formula": "In48Sc48Ta12As40O114", "method": "A stack is periodic, with two abrupt interfaces on InAs(001), and has no native oxide, interlayer, hydrogen or fixed charge. Both of the channel's faces end in In. The insulator has just enough extra anions to take the electrons of the faces' cut bonds. The insulator was melted and quenched between the faces by the learned potential PET-MAD, with every mass set to 25 u, under restraints that keep the channel whole, its back bonds free of anions, the anions apart and the film unpolarised. Then r²SCAN relaxed it for up to about eight steps at one k-point, with the channel's inner planes held, and lined up the two sides by the potentials at their atoms. The insulator's edges are medians over 5 cells of the glass alone, which PET-MAD quenched and r²SCAN relaxed. They are from PBE0 with 1/ε∞ of exact exchange, in one snapshot of PET-MAD's zero-point and 300 K vibrations. The channel's edges are HSE06's at r²SCAN's lattice, with the valence edge raised as spin–orbit coupling raises r²SCAN's. The code is our DFT code, but for the channel's lattice and spin–orbit shift and the glass's ε∞, which are VASP's.", "check_against_measurements": {"summary": "This method failed its check, against internal photoemission from one group on 12 channels and photoemission from seven groups on silicon. Between channels, a change in the insulator's conduction edge over the channel's valence edge was 0.68 eV off (root mean square), where 0.5 was allowed and predicting no change gives 0.70. A change of insulator was 0.69 eV off for electrons, against 0.64, and 0.87 for holes, against 0.92. Without silica, both were about twice as far off as predicting no change. Against internal photoemission, the conduction edges of insulators other than silica lay 0.5 eV too low on silicon, on average, and 0.5 eV too high on germanium. Barriers for holes were 0.7 eV too high on average, and Al₂O₃'s and HfO₂'s on silicon 0.9 to 2.3 eV too high. Nine of the alloy channels weren't compared, SiGe among them. The channel's gap, which the barrier for electrons subtracts, is unchecked, as are the density, the permittivity and the bonds.", "properties": {}}, "caveats": ["The potential feels no long-range field, and it sets where the ions near the interface end up, and so the interface's dipole. Melting eight pairs again in r²SCAN moved their mean barriers by up to 0.7 eV, and the standard errors leave that out.", "A stack has a gap if r²SCAN gives it over 0.3 eV at its one k-point. The others are averaged in, and the mean is unsound if they are the majority.", "By our own rule, a cell is partly crystallised if its cations' strongest Bragg peak is over half a perfect crystal's. Glassy ones have 0.15 to 0.4 of it, and some lie between.", "The hybrid's gaps of these glasses can miss those of real films by about 2 eV either way. Silica's is 9.9 eV against a measured 8.9 (Afanas'ev and Stesmans, 2000)."], "this_stack": {"electron_barrier_ev": 2.915, "hole_barrier_ev": 2.655, "r2scan_gap_at_one_k_point_ev": 1.099}, "mean_of_all_stacks": {"electron_barrier_ev": 3.266, "hole_barrier_ev": 2.305, "percent_with_a_gap": 100.0}, "partly_crystallised": false, "strongest_bragg_peak_of_the_cations": 0.194, "mean_atom_of_the_channel_faces": {"bonds_to_insulator_anions": 2.312, "bonds_to_insulator_cations": 0.25, "bonds_along_the_face": 0.0, "share_with_under_four_bonds": 0.0}, "largest_force_left_ev_angstrom": 0.132, "quench_ps": 14.1, "structure_from_learned_potential": {"lattice_angstrom": [[12.219, 0.0, 0.0], [0.0, 12.219, 0.0], [0.0, 0.0, 33.724]], "sites_fractional": [["In", 0.058, 0.0393, 0.4487], ["In", 0.2727, 0.2707, 0.4485], ["In", 0.993, 0.4655, 0.442], ["In", 0.2601, 0.7389, 0.4663], ["In", 0.5691, 0.0387, 0.4624], ["In", 0.7515, 0.2793, 0.4422], ["In", 0.4495, 0.5102, 0.4748], ["In", 0.7779, 0.7661, 0.4504], ["As", 0.14, 0.3728, 0.3989], ["As", 0.4022, 0.127, 0.4138], ["As", 0.1433, 0.8722, 0.4123], ["As", 0.3807, 0.6325, 0.4124], ["As", 0.6016, 0.4003, 0.4118], ["As", 0.8866, 0.1302, 0.4088], ["As", 0.6348, 0.8847, 0.4105], ["As", 0.8825, 0.624, 0.4049], ["In", 0.0015, 0.2496, 0.3596], ["In", 0.2628, 0.0055, 0.3655], ["In", 0.0079, 0.7585, 0.3632], ["In", 0.2619, 0.5132, 0.3612], ["In", 0.5056, 0.2569, 0.3635], ["In", 0.7586, 0.0062, 0.3625], ["In", 0.5054, 0.756, 0.3643], ["In", 0.7448, 0.5006, 0.3634], ["As", 0.125, 0.125, 0.317], ["As", 0.375, 0.375, 0.317], ["As", 0.125, 0.625, 0.317], ["As", 0.375, 0.875, 0.317], ["As", 0.625, 0.125, 0.317], ["As", 0.875, 0.375, 0.317], ["As", 0.625, 0.625, 0.317], ["As", 0.875, 0.875, 0.317], ["In", 0.0, 0.0, 0.2717], ["In", 0.25, 0.25, 0.2717], ["In", 0.0, 0.5, 0.2717], ["In", 0.25, 0.75, 0.2717], ["In", 0.5, 0.0, 0.2717], ["In", 0.75, 0.25, 0.2717], ["In", 0.5, 0.5, 0.2717], ["In", 0.75, 0.75, 0.2717], ["As", 0.125, 0.375, 0.2264], ["As", 0.375, 0.125, 0.2264], ["As", 0.125, 0.875, 0.2264], ["As", 0.375, 0.625, 0.2264], ["As", 0.625, 0.375, 0.2264], ["As", 0.875, 0.125, 0.2264], ["As", 0.625, 0.875, 0.2264], ["As", 0.875, 0.625, 0.2264], ["In", 0.0, 0.25, 0.1812], ["In", 0.25, 0.0, 0.1812], ["In", 0.0, 0.75, 0.1812], ["In", 0.25, 0.5, 0.1812], ["In", 0.5, 0.25, 0.1812], ["In", 0.75, 0.0, 0.1812], ["In", 0.5, 0.75, 0.1812], ["In", 0.75, 0.5, 0.1812], ["As", 0.125, 0.125, 0.1359], ["As", 0.375, 0.375, 0.1359], ["As", 0.125, 0.625, 0.1359], ["As", 0.375, 0.875, 0.1359], ["As", 0.625, 0.125, 0.1359], ["As", 0.875, 0.375, 0.1359], ["As", 0.625, 0.625, 0.1359], ["As", 0.875, 0.875, 0.1359], ["In", 0.9983, 0.0051, 0.0925], ["In", 0.2504, 0.2513, 0.0888], ["In", 0.0032, 0.5008, 0.0896], ["In", 0.253, 0.7435, 0.0913], ["In", 0.4948, 0.0068, 0.0905], ["In", 0.741, 0.2586, 0.0889], ["In", 0.5028, 0.4965, 0.0873], ["In", 0.7528, 0.7448, 0.0928], ["As", 0.1318, 0.3822, 0.0413], ["As", 0.3846, 0.1398, 0.0412], ["As", 0.1181, 0.8694, 0.0514], ["As", 0.3672, 0.6167, 0.0425], ["As", 0.6319, 0.3821, 0.034], ["As", 0.8778, 0.137, 0.0486], ["As", 0.6163, 0.8645, 0.0515], ["As", 0.8757, 0.6256, 0.0459], ["In", 0.0037, 0.2539, 0.0003], ["In", 0.2391, 0.0045, 0.0125], ["In", 0.97, 0.7822, 0.0039], ["In", 0.2597, 0.4894, 0.9884], ["In", 0.4826, 0.2861, 0.9855], ["In", 0.7545, 0.9914, 0.0166], ["In", 0.5141, 0.7299, 0.0029], ["In", 0.7739, 0.5115, 0.9896], ["Sc", 0.9146, 0.2313, 0.6764], ["Sc", 0.9515, 0.7062, 0.7471], ["O", 0.7295, 0.0029, 0.7265], ["Sc", 0.6587, 0.2374, 0.6529], ["Sc", 0.0027, 0.9651, 0.7325], ["Sc", 0.4415, 0.727, 0.6659], ["O", 0.4825, 0.9843, 0.8016], ["Sc", 0.3901, 0.1615, 0.8888], ["O", 0.1986, 0.3068, 0.5537], ["Sc", 0.0737, 0.2152, 0.5215], ["Ta", 0.5609, 0.1212, 0.8043], ["Sc", 0.0043, 0.5097, 0.6138], ["O", 0.4818, 0.1665, 0.9389], ["O", 0.1284, 0.701, 0.6282], ["O", 0.1173, 0.1144, 0.9967], ["O", 0.3153, 0.3061, 0.861], ["Ta", 0.9447, 0.3409, 0.9105], ["O", 0.1563, 0.1668, 0.4741], ["Sc", 0.2871, 0.6687, 0.84], ["O", 0.5782, 0.8554, 0.6701], ["O", 0.5674, 0.6142, 0.6677], ["O", 0.1595, 0.5025, 0.9377], ["Sc", 0.7349, 0.583, 0.6434], ["Sc", 0.0178, 0.5161, 0.8295], ["Sc", 0.2381, 0.4518, 0.8865], ["O", 0.2875, 0.6782, 0.6921], ["Ta", 0.9363, 0.0043, 0.8348], ["O", 0.8434, 0.8681, 0.816], ["Ta", 0.7705, 0.8499, 0.5378], ["Sc", 0.561, 0.1246, 0.5653], ["O", 0.957, 0.4861, 0.8844], ["O", 0.3, 0.4902, 0.567], ["Sc", 0.9541, 0.7726, 0.6093], ["O", 0.9052, 0.2381, 0.5272], ["O", 0.9605, 0.4307, 0.784], ["Ta", 0.5579, 0.0129, 0.942], ["Sc", 0.6171, 0.6375, 0.7246], ["Sc", 0.4787, 0.583, 0.9231], ["Sc", 0.1094, 0.2846, 0.6059], ["O", 0.6253, 0.0696, 0.6328], ["O", 0.9516, 0.2452, 0.7374], ["O", 0.7578, 0.9444, 0.4931], ["O", 0.3764, 0.6454, 0.6194], ["O", 0.0405, 0.5534, 0.5566], ["O", 0.8607, 0.8463, 0.7359], ["O", 0.1777, 0.5311, 0.8408], ["Sc", 0.2399, 0.3323, 0.6803], ["O", 0.2635, 0.8242, 0.8806], ["O", 0.442, 0.7872, 0.5569], ["Ta", 0.4956, 0.9736, 0.6451], ["Sc", 0.0764, 0.0592, 0.6446], ["Ta", 0.9931, 0.6829, 0.5192], ["O", 0.2718, 0.6458, 0.7763], ["O", 0.8453, 0.8833, 0.9812], ["Ta", 0.75, 0.9135, 0.7727], ["Sc", 0.3686, 0.5523, 0.7393], ["O", 0.2631, 0.2052, 0.7175], ["O", 0.6757, 0.9008, 0.5753], ["O", 0.2215, 0.935, 0.9525], ["Sc", 0.7128, 0.6984, 0.925], ["Sc", 0.9306, 0.7558, 0.8491], ["Sc", 0.9201, 0.4193, 0.5251], ["O", 0.2964, 0.096, 0.84], ["O", 0.4423, 0.244, 0.5538], ["Sc", 0.1165, 0.2077, 0.747], ["Sc", 0.0079, 0.5963, 0.9284], ["O", 0.697, 0.0361, 0.8032], ["O", 0.0045, 0.2123, 0.9392], ["O", 0.6051, 0.6247, 0.8937], ["O", 0.4185, 0.7191, 0.9491], ["O", 0.3191, 0.8797, 0.4953], ["O", 0.7552, 0.6838, 0.697], ["O", 0.4671, 0.6962, 0.7337], ["Sc", 0.4664, 0.8347, 0.7703], ["Sc", 0.358, 0.9396, 0.8437], ["Sc", 0.197, 0.4928, 0.5186], ["O", 0.6415, 0.8072, 0.7649], ["Ta", 0.3839, 0.9181, 0.5433], ["O", 0.4503, 0.1982, 0.7743], ["Sc", 0.1064, 0.8306, 0.9105], ["O", 0.0654, 0.7321, 0.9569], ["Sc", 0.0603, 0.9634, 0.5574], ["Sc", 0.2841, 0.037, 0.7138], ["O", 0.0859, 0.225, 0.6607], ["Sc", 0.5136, 0.4511, 0.666], ["O", 0.9182, 0.7886, 0.4877], ["O", 0.0514, 0.6899, 0.8816], ["O", 0.3158, 0.4028, 0.485], ["O", 0.2226, 0.1522, 0.9073], ["O", 0.1768, 0.2547, 0.8006], ["O", 0.4661, 0.9313, 0.9732], ["O", 0.1362, 0.0465, 0.7477], ["O", 0.6729, 0.4252, 0.6426], ["Sc", 0.2408, 0.5861, 0.6437], ["O", 0.9173, 0.3988, 0.6808], ["O", 0.8306, 0.8715, 0.6391], ["Sc", 0.7459, 0.8491, 0.6862], ["O", 0.286, 0.2747, 0.6246], ["O", 0.7584, 0.2237, 0.6991], ["Sc", 0.8374, 0.9277, 0.9222], ["O", 0.6643, 0.5933, 0.5908], ["O", 0.4621, 0.4177, 0.6083], ["O", 0.0517, 0.7904, 0.5541], ["O", 0.0051, 0.0494, 0.508], ["O", 0.0315, 0.8903, 0.8496], ["O", 0.5658, 0.4847, 0.7299], ["O", 0.357, 0.5714, 0.881], ["Sc", 0.3544, 0.8621, 0.9313], ["O", 0.9642, 0.3603, 0.5901], ["O", 0.1985, 0.9743, 0.6687], ["O", 0.6896, 0.155, 0.4792], ["O", 0.0697, 0.3935, 0.4982], ["O", 0.8498, 0.7221, 0.5614], ["Sc", 0.5382, 0.325, 0.7443], ["O", 0.0083, 0.5779, 0.7202], ["O", 0.079, 0.1267, 0.5831], ["O", 0.4972, 0.0187, 0.5186], ["O", 0.8951, 0.6209, 0.6299], ["O", 0.8349, 0.7856, 0.8958], ["O", 0.8444, 0.6122, 0.9463], ["O", 0.397, 0.4138, 0.7712], ["O", 0.9612, 0.0542, 0.6862], ["O", 0.5327, 0.2944, 0.6871], ["O", 0.2424, 0.9275, 0.5706], ["O", 0.885, 0.9461, 0.5624], ["O", 0.3298, 0.6219, 0.5083], ["O", 0.0058, 0.9542, 0.9256], ["Ta", 0.3457, 0.3379, 0.5788], ["O", 0.0444, 0.1149, 0.8466], ["O", 0.3943, 0.79, 0.8194], ["O", 0.6953, 0.7329, 0.5063], ["Sc", 0.4183, 0.6181, 0.5602], ["O", 0.7377, 0.1109, 0.5577], ["O", 0.6548, 0.2298, 0.7744], ["O", 0.3455, 0.4652, 0.6863], ["O", 0.5412, 0.5245, 0.5299], ["O", 0.1353, 0.3774, 0.7261], ["O", 0.878, 0.5746, 0.5066], ["O", 0.8352, 0.2847, 0.8851], ["O", 0.4339, 0.9842, 0.8958], ["O", 0.9011, 0.3942, 0.9631], ["Ta", 0.9917, 0.4278, 0.7292], ["Sc", 0.2113, 0.8503, 0.6245], ["O", 0.8397, 0.0313, 0.8739], ["O", 0.4501, 0.0176, 0.5913], ["O", 0.4336, 0.0528, 0.6843], ["O", 0.6388, 0.265, 0.592], ["O", 0.6591, 0.907, 0.9245], ["Sc", 0.23, 0.7635, 0.7379], ["O", 0.3311, 0.892, 0.7426], ["O", 0.6253, 0.6281, 0.9729], ["Sc", 0.7782, 0.0128, 0.6068], ["O", 0.7647, 0.4216, 0.5524], ["Sc", 0.3367, 0.292, 0.7996], ["O", 0.8307, 0.1744, 0.6266], ["Sc", 0.1034, 0.0779, 0.9406], ["Sc", 0.6144, 0.4279, 0.5817], ["Sc", 0.8279, 0.0895, 0.5091], ["O", 0.0533, 0.9145, 0.6162], ["Sc", 0.8078, 0.2621, 0.5765], ["O", 0.6564, 0.0783, 0.9764], ["Sc", 0.7318, 0.5958, 0.5373], ["O", 0.907, 0.0408, 0.7787], ["O", 0.1444, 0.4461, 0.6378], ["Ta", 0.1684, 0.2023, 0.8557], ["O", 0.1159, 0.6378, 0.4871], ["O", 0.4018, 0.4259, 0.9577], ["Sc", 0.7909, 0.1579, 0.7494], ["O", 0.9507, 0.6533, 0.8035], ["O", 0.3782, 0.8639, 0.6413], ["O", 0.0969, 0.3272, 0.8776], ["O", 0.074, 0.8104, 0.7399], ["O", 0.8619, 0.3852, 0.4678], ["O", 0.5292, 0.1717, 0.8536]]}, "structure_after_r2scan": {"lattice_angstrom": [[12.219, 0.0, 0.0], [0.0, 12.219, 0.0], [0.0, 0.0, 33.724]], "sites_fractional": [["In", 0.0495, 0.0269, 0.4465], ["In", 0.2671, 0.2543, 0.4445], ["In", 0.9874, 0.4589, 0.4447], ["In", 0.249, 0.7226, 0.4669], ["In", 0.5823, 0.0094, 0.4666], ["In", 0.7492, 0.2636, 0.4429], ["In", 0.4473, 0.4962, 0.4724], ["In", 0.7732, 0.7508, 0.4506], ["As", 0.1352, 0.3711, 0.3997], ["As", 0.4024, 0.1124, 0.4141], ["As", 0.1408, 0.8617, 0.4118], ["As", 0.3769, 0.6257, 0.4123], ["As", 0.6016, 0.3901, 0.4123], ["As", 0.8841, 0.123, 0.4067], ["As", 0.6336, 0.8715, 0.4089], ["As", 0.8816, 0.6152, 0.405], ["In", 0.9997, 0.2482, 0.3598], ["In", 0.2605, 0.0023, 0.3663], ["In", 0.0035, 0.7535, 0.3634], ["In", 0.2581, 0.509, 0.3616], ["In", 0.4994, 0.2498, 0.3645], ["In", 0.7534, 0.0007, 0.3624], ["In", 0.4995, 0.75, 0.364], ["In", 0.7413, 0.4956, 0.3639], ["As", 0.125, 0.125, 0.317], ["As", 0.375, 0.375, 0.317], ["As", 0.125, 0.625, 0.317], ["As", 0.375, 0.875, 0.317], ["As", 0.625, 0.125, 0.317], ["As", 0.875, 0.375, 0.317], ["As", 0.625, 0.625, 0.317], ["As", 0.875, 0.875, 0.317], ["In", 0.0, 0.0, 0.2717], ["In", 0.25, 0.25, 0.2717], ["In", 0.0, 0.5, 0.2717], ["In", 0.25, 0.75, 0.2717], ["In", 0.5, 0.0, 0.2717], ["In", 0.75, 0.25, 0.2717], ["In", 0.5, 0.5, 0.2717], ["In", 0.75, 0.75, 0.2717], ["As", 0.125, 0.375, 0.2264], ["As", 0.375, 0.125, 0.2264], ["As", 0.125, 0.875, 0.2264], ["As", 0.375, 0.625, 0.2264], ["As", 0.625, 0.375, 0.2264], ["As", 0.875, 0.125, 0.2264], ["As", 0.625, 0.875, 0.2264], ["As", 0.875, 0.625, 0.2264], ["In", 0.0, 0.25, 0.1812], ["In", 0.25, 0.0, 0.1812], ["In", 0.0, 0.75, 0.1812], ["In", 0.25, 0.5, 0.1812], ["In", 0.5, 0.25, 0.1812], ["In", 0.75, 0.0, 0.1812], ["In", 0.5, 0.75, 0.1812], ["In", 0.75, 0.5, 0.1812], ["As", 0.125, 0.125, 0.1359], ["As", 0.375, 0.375, 0.1359], ["As", 0.125, 0.625, 0.1359], ["As", 0.375, 0.875, 0.1359], ["As", 0.625, 0.125, 0.1359], ["As", 0.875, 0.375, 0.1359], ["As", 0.625, 0.625, 0.1359], ["As", 0.875, 0.875, 0.1359], ["In", 0.9958, 0.0064, 0.0915], ["In", 0.2482, 0.2522, 0.089], ["In", 0.0034, 0.4995, 0.0892], ["In", 0.2496, 0.7453, 0.0906], ["In", 0.4964, 0.0057, 0.0905], ["In", 0.7424, 0.2569, 0.0888], ["In", 0.4961, 0.5011, 0.0871], ["In", 0.7519, 0.7466, 0.0932], ["As", 0.1255, 0.3748, 0.0405], ["As", 0.3809, 0.1377, 0.0414], ["As", 0.1112, 0.8673, 0.0493], ["As", 0.3583, 0.6174, 0.0406], ["As", 0.6218, 0.3799, 0.0357], ["As", 0.8742, 0.1353, 0.0456], ["As", 0.6086, 0.857, 0.0524], ["As", 0.8831, 0.6374, 0.0466], ["In", 0.0041, 0.2445, 0.995], ["In", 0.236, 0.0028, 0.0121], ["In", 0.9677, 0.7891, 0.997], ["In", 0.2474, 0.4843, 0.9875], ["In", 0.4711, 0.2822, 0.9871], ["In", 0.7438, 0.987, 0.0182], ["In", 0.495, 0.7392, 0.9991], ["In", 0.7445, 0.5354, 0.0016], ["Sc", 0.9031, 0.2138, 0.6747], ["Sc", 0.9205, 0.6855, 0.7426], ["O", 0.7094, 0.9916, 0.7238], ["Sc", 0.6449, 0.2195, 0.652], ["Sc", 0.9876, 0.9458, 0.7304], ["Sc", 0.4246, 0.7078, 0.6653], ["O", 0.4677, 0.9658, 0.8004], ["Sc", 0.3696, 0.1442, 0.8881], ["O", 0.1914, 0.2842, 0.5511], ["Sc", 0.0643, 0.2003, 0.5188], ["Ta", 0.54, 0.1064, 0.7998], ["Sc", 0.9759, 0.4776, 0.6211], ["O", 0.4647, 0.1624, 0.9377], ["O", 0.1123, 0.6895, 0.6294], ["O", 0.1147, 0.1084, 0.9926], ["O", 0.2943, 0.2868, 0.863], ["Ta", 0.9326, 0.3102, 0.9071], ["O", 0.1435, 0.1587, 0.4699], ["Sc", 0.2737, 0.6499, 0.8372], ["O", 0.5657, 0.8357, 0.6683], ["O", 0.5553, 0.5991, 0.6672], ["O", 0.154, 0.4871, 0.9349], ["Sc", 0.7167, 0.569, 0.6431], ["Sc", 0.9933, 0.5129, 0.8291], ["Sc", 0.2142, 0.4339, 0.8824], ["O", 0.2713, 0.6606, 0.6908], ["Ta", 0.9208, 0.9819, 0.8313], ["O", 0.8139, 0.8571, 0.8154], ["Ta", 0.7606, 0.8297, 0.5372], ["Sc", 0.5504, 0.1047, 0.5664], ["O", 0.9409, 0.4577, 0.8815], ["O", 0.2908, 0.4691, 0.5637], ["Sc", 0.9471, 0.7475, 0.6109], ["O", 0.8951, 0.2192, 0.5264], ["O", 0.9472, 0.4188, 0.7829], ["Ta", 0.5383, 0.0187, 0.9474], ["Sc", 0.6008, 0.6202, 0.7246], ["Sc", 0.4479, 0.5554, 0.9207], ["Sc", 0.0983, 0.2647, 0.6032], ["O", 0.6108, 0.0519, 0.6315], ["O", 0.9399, 0.2346, 0.7358], ["O", 0.7397, 0.9282, 0.4927], ["O", 0.36, 0.6241, 0.6186], ["O", 0.003, 0.5419, 0.5621], ["O", 0.8412, 0.8356, 0.7347], ["O", 0.1531, 0.5253, 0.8397], ["Sc", 0.2236, 0.3142, 0.6784], ["O", 0.2411, 0.8014, 0.8789], ["O", 0.4281, 0.7674, 0.5565], ["Ta", 0.4819, 0.9544, 0.6449], ["Sc", 0.0634, 0.043, 0.6432], ["Ta", 0.9793, 0.6607, 0.5225], ["O", 0.2606, 0.6245, 0.7752], ["O", 0.8309, 0.8845, 0.9793], ["Ta", 0.7291, 0.9028, 0.7701], ["Sc", 0.3583, 0.526, 0.7395], ["O", 0.242, 0.1827, 0.7134], ["O", 0.6665, 0.8809, 0.5751], ["O", 0.2151, 0.9246, 0.9546], ["Sc", 0.7006, 0.6547, 0.924], ["Sc", 0.8888, 0.7365, 0.8475], ["Sc", 0.9085, 0.4047, 0.5267], ["O", 0.2847, 0.0801, 0.836], ["O", 0.4334, 0.2248, 0.5534], ["Sc", 0.1053, 0.1896, 0.7466], ["Sc", 0.985, 0.5545, 0.9302], ["O", 0.6812, 0.0295, 0.8002], ["O", 0.9854, 0.1758, 0.9342], ["O", 0.5881, 0.574, 0.8978], ["O", 0.4023, 0.6996, 0.945], ["O", 0.3082, 0.8638, 0.4951], ["O", 0.7451, 0.6659, 0.6998], ["O", 0.4513, 0.6777, 0.7324], ["Sc", 0.4464, 0.8154, 0.7688], ["Sc", 0.3436, 0.9234, 0.8427], ["Sc", 0.1992, 0.4708, 0.5139], ["O", 0.622, 0.7955, 0.7615], ["Ta", 0.3733, 0.8999, 0.5432], ["O", 0.4317, 0.1678, 0.7658], ["Sc", 0.0803, 0.7922, 0.904], ["O", 0.0462, 0.7009, 0.9534], ["Sc", 0.049, 0.9453, 0.5567], ["Sc", 0.2689, 0.0165, 0.7137], ["O", 0.072, 0.2096, 0.6581], ["Sc", 0.4968, 0.436, 0.6639], ["O", 0.9012, 0.7745, 0.4923], ["O", 0.0038, 0.6597, 0.8788], ["O", 0.313, 0.3869, 0.4811], ["O", 0.2033, 0.1221, 0.9031], ["O", 0.1751, 0.2369, 0.7986], ["O", 0.4564, 0.9051, 0.9709], ["O", 0.1199, 0.0274, 0.7473], ["O", 0.6588, 0.4108, 0.642], ["Sc", 0.2221, 0.5699, 0.6433], ["O", 0.9132, 0.3846, 0.6766], ["O", 0.8196, 0.853, 0.639], ["Sc", 0.731, 0.8318, 0.6852], ["O", 0.273, 0.2586, 0.6232], ["O", 0.7468, 0.2122, 0.6981], ["Sc", 0.8176, 0.9162, 0.92], ["O", 0.6497, 0.5757, 0.5897], ["O", 0.4498, 0.4031, 0.6061], ["O", 0.0393, 0.7729, 0.5552], ["O", 0.0004, 0.0334, 0.5062], ["O", 0.0054, 0.8604, 0.8469], ["O", 0.5373, 0.4696, 0.7287], ["O", 0.3404, 0.545, 0.8758], ["Sc", 0.3364, 0.846, 0.9294], ["O", 0.9496, 0.3366, 0.5897], ["O", 0.1837, 0.9573, 0.6681], ["O", 0.6914, 0.1379, 0.4789], ["O", 0.0602, 0.3818, 0.5], ["O", 0.8362, 0.705, 0.5626], ["Sc", 0.5162, 0.3061, 0.7411], ["O", 0.9953, 0.5593, 0.7191], ["O", 0.0677, 0.1084, 0.5819], ["O", 0.4906, 0.9989, 0.5193], ["O", 0.8776, 0.6034, 0.6329], ["O", 0.7924, 0.7704, 0.8953], ["O", 0.8248, 0.5733, 0.9478], ["O", 0.3821, 0.3844, 0.7715], ["O", 0.948, 0.0405, 0.6852], ["O", 0.5161, 0.2787, 0.6837], ["O", 0.2305, 0.9096, 0.5701], ["O", 0.8714, 0.9372, 0.5591], ["O", 0.322, 0.6039, 0.5067], ["O", 0.9932, 0.9183, 0.9252], ["Ta", 0.335, 0.3181, 0.5773], ["O", 0.0348, 0.089, 0.8385], ["O", 0.3808, 0.773, 0.8195], ["O", 0.6826, 0.716, 0.5051], ["Sc", 0.4079, 0.5986, 0.5596], ["O", 0.7237, 0.0935, 0.5575], ["O", 0.6336, 0.2172, 0.7712], ["O", 0.3305, 0.4468, 0.6856], ["O", 0.534, 0.5087, 0.5281], ["O", 0.1242, 0.3617, 0.7256], ["O", 0.8628, 0.5577, 0.5049], ["O", 0.8032, 0.2692, 0.8912], ["O", 0.4102, 0.973, 0.8951], ["O", 0.9383, 0.3815, 0.958], ["Ta", 0.9803, 0.4085, 0.7286], ["Sc", 0.1973, 0.8356, 0.6243], ["O", 0.8365, 0.0201, 0.8722], ["O", 0.4359, 0.9985, 0.5913], ["O", 0.42, 0.0303, 0.685], ["O", 0.6277, 0.248, 0.5919], ["O", 0.6518, 0.9565, 0.9207], ["Sc", 0.208, 0.7389, 0.7367], ["O", 0.309, 0.8685, 0.7423], ["O", 0.6272, 0.6492, 0.9777], ["Sc", 0.7667, 0.9934, 0.6062], ["O", 0.7525, 0.403, 0.5519], ["Sc", 0.3376, 0.2603, 0.8037], ["O", 0.8175, 0.155, 0.626], ["Sc", 0.0908, 0.0474, 0.9392], ["Sc", 0.6035, 0.41, 0.5811], ["Sc", 0.8239, 0.0674, 0.5111], ["O", 0.0384, 0.8991, 0.6154], ["Sc", 0.7955, 0.2424, 0.5756], ["O", 0.6166, 0.0751, 0.9888], ["Sc", 0.7157, 0.5773, 0.5358], ["O", 0.8883, 0.0227, 0.7754], ["O", 0.1296, 0.4288, 0.6367], ["Ta", 0.1524, 0.1787, 0.8523], ["O", 0.1022, 0.6172, 0.4892], ["O", 0.3933, 0.4202, 0.9588], ["Sc", 0.773, 0.1438, 0.7483], ["O", 0.9109, 0.6405, 0.8001], ["O", 0.3642, 0.845, 0.6408], ["O", 0.0786, 0.3021, 0.8736], ["O", 0.0504, 0.7871, 0.7373], ["O", 0.8589, 0.3697, 0.4677], ["O", 0.4884, 0.1773, 0.844]]}, "definitions": "The barrier for holes is the channel's valence edge less the insulator's, and that for electrons is the insulator's conduction edge less the channel's. By our own rule, the glass's valence edge passes over one filled level for every 20 anions, which in oxides usually puts it 0.2 to 0.7 eV under the highest, and with nitrogen can put it further. Its conduction edge passes over up to as many empty levels that are spread over fewer than ten atoms.", "run_times": ["r²SCAN and HSE06 on the channel's crystal in our DFT code (8 atoms): 52 s on 16 vCPUs (AMD EPYC).", "melt, quench and vibrations of the glass with PET-MAD, 5 runs (108 atoms): 968 to 1,028 s each on 4 vCPUs (Intel Xeon).", "r²SCAN relaxation of the glass in our DFT code, 5 runs (108 atoms): 245 to 744 s each on 16 vCPUs (AMD EPYC).", "levels of the glass in our DFT code, once with HSE06 and twice with dielectric-dependent PBE0, 5 runs (108 atoms): 273 to 630 s each on 16 vCPUs (AMD EPYC, Intel Xeon).", "melt and quench of the insulator on the channel with PET-MAD, 10 runs (262 atoms): 671 to 1,793 s each on 16 vCPUs (AMD EPYC, Intel Xeon).", "r²SCAN relaxation of the stack in our DFT code, 10 runs (262 atoms): 370 to 686 s each on 16 vCPUs (AMD EPYC, Intel Xeon).", "melt, quench and vibrations of the glass with PET-MAD, with no result as it passed its time limit: 14,404 s on 4 vCPUs (Intel Xeon)."]}